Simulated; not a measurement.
{"formula": "NiV2O6", "space_group": "C2/m", "property": "dielectric response", "method": {"name": "r²SCAN+U (U = 2.4 eV on Ni and 1 eV on V) finite displacements for the vibrations and the Born charges, by forces and Berry phases, and HSE06 perturbation theory for the electronic permittivity, at 0 K, in its magnetic order", "program": "dft", "known_error": "In our tests of this method on magnetic insulators in which HSE06 gave a value, most of them with a U, the electronic permittivity was typically 5% from the measured one (12 crystals, whose mean errors reached 10%), and the static one typically 7% (15, many measured at room temperature, whose mean errors reached 21%)."}, "notes": ["Perturbation theory here doesn't take r²SCAN with spin, so the electronic permittivity is HSE06's, on the same structure.", "The indices and the reflectance, at normal incidence, hold well below the gap and above the vibrations, and the polarisability is by Clausius and Mossotti's relation. A single permittivity is a mean over directions, and the single index and the reflectance follow from the mean electronic permittivity. The principal indices are listed lowest first, and the birefringence is their spread.", "Tensors have x along a and y in the plane of a and b, and a Born tensor is that of the atom at its site's listed position, with a row for each direction of the field. An element's sites are numbered in the structure's order.", "The listed frequencies are harmonic, at Γ and transverse, with each degenerate set given once. Stability away from Γ wasn't calculated.", "The remaining notes are on the crystal's structure and ground state.", "In our tests on oxides of divalent Mn or Ni, the gap in r²SCAN with a U was mostly too narrow, by up to 1.8 eV.", "r²SCAN+U can choose the wrong magnetic order, or give one to a crystal that really has none."], "caution": "The crystal's structure or ground state is in some doubt; see the notes after the results.", "values": {"static_permittivity": 12.8, "electronic_permittivity": 5.0, "ionic_permittivity": 7.83, "refractive_index": 2.24, "principal_refractive_indices": [2.098, 2.286, 2.316], "birefringence": 0.217, "reflectance_below_the_gap": 0.146, "electronic_polarisability_Å3_per_formula_unit": 13.6, "static_permittivity_tensor": [[12.8, 0, 1.18], [0, 17.5, 0], [1.18, 0, 8.16]], "electronic_permittivity_tensor": [[5.23, 0, -0.01], [0, 5.36, 0], [-0.01, 0, 4.4]], "born_charges_e": [{"site": "Ni", "mean": 2.52, "tensor": [[2.82, 0, -0.67], [0, 2.23, 0], [0.42, 0, 2.5]]}, {"site": "V", "mean": 5.08, "tensor": [[5.08, 0, 0.78], [0, 6.45, 0], [-0.09, 0, 3.71]]}, {"site": "O1", "mean": -1.83, "tensor": [[-3.39, 0, 0.56], [0, -0.87, 0], [0.5, 0, -1.21]]}, {"site": "O2", "mean": -2.69, "tensor": [[-1.23, 0, 0.39], [0, -5.42, 0], [0.65, 0, -1.42]]}, {"site": "O3", "mean": -1.82, "tensor": [[-1.87, 0, -1.4], [0, -1.27, 0], [-1.28, 0, -2.33]]}], "infrared_active_frequencies_cm-1": [137, 198, 214, 288, 309, 311, 362, 392, 534, 552, 812, 891], "permittivity_that_each_adds": [0.14, 0.99, 0.96, 0.2, 0.07, 1.17, 0.16, 0.2, 0.3, 2.68, 0.68, 0.3], "other_optical_frequencies_cm-1": [168, 182, 203, 278, 289, 318, 330, 444, 536, 743, 838, 944], "highest_polar_longitudinal_frequency_cm-1": 1004}, "structure": {"cell": {"a": 9.295, "b": 3.416, "c": 6.719, "beta": 111.31}, "sites": [["Ni", "2a", 0, 0, 0], ["V", "4i", 0.1959, 0, 0.663], ["O", "4i", 0.0415, 0, 0.7319], ["O", "4i", 0.31, 0, 0.437], ["O", "4i", 0.351, 0, 0.8896]], "relaxed_in": "r²SCAN+U (U = 2.4 eV on Ni and 1 eV on V)", "starting_structure": "a calculated one from the Open Quantum Materials Database"}, "ground_state": {"method": "r²SCAN+U", "program": "dft", "energy_above_hull_meV_per_atom": 11, "magnetic_order": "antiferromagnetic", "kind_of_order_is_decided_in_this_method": false}, "notes_on_the_results": {"notes": ["Of the 7.83 that the ions add to the mean permittivity, 2.68 comes from the vibration at 552 cm⁻¹ (kinetic energy 82% O and 18% V), 1.17 from that at 311 cm⁻¹ (76% O and 20% V) and 0.99 from that at 198 cm⁻¹ (72% Ni and 20% O). The lowest vibration that adds 0.1 or more is at 137 cm⁻¹ (73% Ni and 21% V), and adds 0.14. The polar vibrations' mean frequency, weighted by what each adds and taken over inverse squares, is 309 cm⁻¹.", "The lowest optical vibration's kinetic energy is 73% Ni and 21% V, and the highest one's 83% O and 17% V.", "The structure's symmetry forbids piezoelectricity.", "For comparison, the crystal was relaxed again and calculated wholly in PBEsol, with a U of 6.2 eV on Ni and 2.4 eV on V. Its volume there is 2.3% smaller. Its gap on the k-mesh is then 2.43 eV. That gives a mean electronic permittivity of 6.09 and a static one of 16.7, with the lowest vibration at 130 cm⁻¹. That relaxation, and any run in PBEsol with phonons or Berry phases, count in this record's times, but not in its values.", "The remaining notes are on the crystal's structure and ground state.", "Another structure of this formula, a measured one (COD 2002496) in space group P-1, lies 11 meV per atom below the crystal.", "The magnetic order is undecided, since the lowest states are too close to rank with confidence.", "The gap depends on the order: in r²SCAN+U and on the same k-points, another state, with a net moment of 2.0 μB per formula unit, has a gap that is 0.14 eV narrower."]}, "run_times": {"this_property": ["r²SCAN+U finite-difference Γ-point phonons with their ground state (18 atoms, 90 k-points, spin-polarised): 6.7 min on 16 vCPUs (Intel Xeon).", "r²SCAN+U single point with Berry-phase polarisation, 19 runs (18 atoms, 9×9×9 k-mesh, spin-polarised): 29 s to 4.4 min each on 16 vCPUs, summing to 36 min.", "HSE06 single point (18 atoms, 25 k-points, spin-polarised): 15 s on 16 vCPUs (AMD EPYC).", "HSE06 DFPT permittivity and Born charges with their ground state (18 atoms, 25 k-points, further k-points of its own for the field's response, spin-polarised): 6.7 min on 16 vCPUs (AMD EPYC).", "PBEsol+U single point (18 atoms, 64 k-points, spin-polarised): 14 s on 4 vCPUs (AMD EPYC).", "PBEsol+U single point (18 atoms, 225 k-points, spin-polarised): 11 s on 16 vCPUs (AMD EPYC).", "PBEsol+U relaxation (18 atoms, 64 k-points, spin-polarised, 9 steps): 14 s on 16 vCPUs (AMD EPYC).", "PBEsol+U single point with band energies, 3 runs (18 atoms, 225 k-points, spin-polarised): from 10 s (bands at 30 k-points) to 14 s (bands at 47 k-points) on 16 vCPUs (AMD EPYC), summing to 38 s.", "PBEsol+U DFPT Γ-point phonons, permittivity and Born charges with their ground state (18 atoms, 96 k-points, further k-points of its own for the field's response, spin-polarised): 95 s on 16 vCPUs (AMD EPYC).", "Together these used 14 vCPU-hours."]}}